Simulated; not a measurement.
{"formula": "MnRhAl2", "space_group": "P4/mmm", "property": "orbital make-up of the electronic states", "method": {"name": "r²SCAN, with Löwdin's projections of the states", "program": "our DFT code", "known_error": "In our tests on 61 crystals, our DFT code and VASP agreed within 0.05 eV on a centre and 1 point on a share nine times in ten, but another choice of orbitals often changes a share by 10 to 60% of itself, and typically moves a centre by 0.1 eV, or by 0.3 for an early metal's d and 0.7 for a metal's p."}, "notes": ["Our DFT code projects the states on free atoms' orbitals, made orthogonal by Löwdin's method, and our own script averages over energy, so counts and shares are approximate.", "A shell's centre is the mean energy of the middle 80% of its filled states, over all its element's atoms, and its marks are the means around their 10% and 90% points. Its count includes its share of the bonds, so a formally empty shell has one too.", "Energies are from the Fermi level, and states are counted down to −12 eV, or −17 for Al 3p. A shell may have gaps between its marks, so its centre is a mean and needn't be a level. Weight in a distant band can pull a mark far out, and the centre too.", "Densities of states are of both spins, and are converged to about 5%, except beside narrow peaks and in dips. Those at the Fermi level are averaged over about 0.1 eV, so beside a steep edge they take in its tail.", "The rest of the states lies in shells that aren't named, such as most elements' outer s, or in no orbital, as between the atoms. Most metals' empty p shells aren't projected on, so their neighbours' counts and shares take in part of that weight.", "The remaining notes are on the crystal's structure and ground state.", "r²SCAN can give a metal moments that are too large, or that the real one lacks, and can choose the wrong order."], "values": {"filled_shells": {"Mn 3d": {"electrons_per_atom": 5.8, "centre_eV": -2.85, "lower_mark_eV": -4.9, "upper_mark_eV": -1.0}, "Rh 4d": {"electrons_per_atom": 8.5, "centre_eV": -3.22, "lower_mark_eV": -5.3, "upper_mark_eV": -1.3}, "Al 3p": {"electrons_per_atom": 2.3, "centre_eV": -4.26, "lower_mark_eV": -7.9, "upper_mark_eV": -1.1}}, "states_at_the_fermi_level_per_eV_per_atom": 0.36, "mean_states_per_eV_per_atom_in_ranges_from_the_fermi_level": {"−1.5 to 0 eV": 0.47, "−0.3 to 0 eV": 0.36, "0 to 0.3 eV": 0.4, "0 to 1.5 eV": 0.59}, "shares_at_the_fermi_level_percent": {"Mn 3d": 46, "Rh 4d": 21, "Al 3p": 20, "the rest": 13}, "states_at_the_fermi_level_per_eV_per_atom_of_its_element": {"Mn 3d": 0.67, "Rh 4d": 0.3, "Al 3p": 0.14}}, "structure": {"cell": {"a": 4.045, "c": 3.309}, "sites": [["Mn", "1a", 0, 0, 0], ["Rh", "1c", 0.5, 0.5, 0], ["Al", "2e", 0, 0.5, 0.5]], "relaxed_in": "r²SCAN", "starting_structure": "a calculated one from the Alexandria database"}, "ground_state": {"method": "r²SCAN", "program": "our DFT code", "energy_above_hull_meV_per_atom": 68, "magnetic_order": "antiferromagnetic"}, "notes_on_the_results": {"notes": ["Within 1.5 eV of the Fermi level the density of states, per eV and atom and averaged over about 0.1 eV, is highest (0.79) at +1.00 eV. Within 1.5 eV of the Fermi level it is lowest (0.36) at −0.10 eV."]}, "run_times": {"this_property": ["Our DFT code, r²SCAN single point with density of states (8 atoms, 495 k-points, 2,560-point k-mesh for the density of states, spin-polarised): 12 s on 16 vCPUs (AMD EPYC)."]}}